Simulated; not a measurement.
{"formula": "Na2B2O4(OH)4·6H2O", "space_group": "P-1", "property": "Seebeck coefficient against doping and temperature", "of": {"carriers": "electrons"}, "method": {"name": "Boltzmann equation at a constant relaxation time, on HSE06's bands with spin–orbit coupling, as our own script fitted them to its levels and r²SCAN's", "program": "The DFT code and BoltzTraP2 26.3.1", "known_error": "In our only tests with gaps over 1 eV in r²SCAN, on three oxides and TiCoSb, whose gaps reach 2.2 eV, it fell short of all 14 measured coefficients, typically by a third."}, "notes": ["BoltzTraP2 interpolated the bands from 233 k-points that symmetry leaves distinct, and misses further points near the edges by about 2 meV.", "Each mass is that of one parabolic band with as many electrons and the same conductivity or Seebeck coefficient.", "The values without an axis are for grains of all orientations side by side. In so low a symmetry the axes are the conductivity's principal ones, which are found anew at each doping and temperature.", "While one sign of carrier conducts, the coefficient depends on how the relaxation time changes with energy, and not on its length. The second set of values has scattering in proportion to the density of states, which in doped crystals missed measurements by more, nearly always falling short, and sometimes had the wrong sign.", "The highest power factor is sought among the dopings of 10¹⁷ to 10²¹ per cm³ that give the coefficient the carriers' own sign, and leave the Fermi level within 0.5 eV of the gap.", "Doping only moves the Fermi level in the static crystal's bands, which is crude at 10²¹ per cm³. Phonon drag and polarons are left out, and whether the crystal can be so doped or so heated isn't calculated.", "The remaining notes are on the crystal's structure and ground state.", "The gap in r²SCAN+rVV10 is typically 20 to 30% too narrow, by our tests."], "structure": {"cell": {"a": 6.579, "b": 6.925, "c": 7.149, "alpha": 70.27, "beta": 79.7, "gamma": 65.02}, "sites": [["Na", "1a", 0, 0, 0], ["Na", "1d", 0.5, 0, 0], ["H", "2i", 0.009, 0.6703, 0.499], ["H", "2i", 0.0945, 0.1797, 0.2587], ["H", "2i", 0.1215, 0.5332, 0.2], ["H", "2i", 0.2453, 0.9262, 0.3313], ["H", "2i", 0.3337, 0.5916, 0.1596], ["H", "2i", 0.3342, 0.1288, 0.6463], ["H", "2i", 0.3187, 0.9005, 0.6795], ["H", "2i", 0.3178, 0.4698, 0.9212], ["B", "2i", 0.3087, 0.5089, 0.6305], ["O", "2i", 0.0642, 0.5975, 0.6321], ["O", "2i", 0.1877, 0.0509, 0.2115], ["O", "2i", 0.2017, 0.6126, 0.0975], ["O", "2i", 0.2844, 0.0163, 0.7429], ["O", "2i", 0.3672, 0.7094, 0.5354], ["O", "2i", 0.3884, 0.3647, 0.4969], ["O", "2i", 0.3962, 0.3866, 0.8241]], "relaxed_in": "r²SCAN+rVV10", "starting_structure": "a measured one from the Crystallography Open Database"}, "values": {"net_doping_per_cm3": [1e+18, 1e+19, 1e+20, 1e+21], "seebeck_coefficient_microvolt_per_K": {"300 K": [-591, -394, -204, -62], "600 K": [-678, -480, -284, -106], "900 K": [-720, -522, -324, -132]}, "seebeck_coefficient_with_scattering_by_density_of_states_microvolt_per_K": {"300 K": [-541, -344, -159, -47], "600 K": [-632, -434, -241, -84], "900 K": [-685, -486, -291, -115]}, "seebeck_coefficient_by_axis_microvolt_per_K": {"best conducting": {"300 K": [-588, -391, -202, -68], "600 K": [-682, -484, -289, -120], "900 K": [-732, -534, -338, -150]}, "second": {"300 K": [-607, -410, -220, -63], "600 K": [-691, -492, -294, -96], "900 K": [-716, -518, -318, -112]}, "third": {"300 K": [-576, -378, -185, -31], "600 K": [-643, -444, -248, -68], "900 K": [-681, -482, -285, -96]}}, "conductivity_over_relaxation_time_1e18_per_ohm_m_s": {"300 K": [0.014, 0.14, 1.4, 14], "600 K": [0.014, 0.14, 1.4, 13], "900 K": [0.013, 0.13, 1.3, 12]}, "conductivity_over_relaxation_time_by_axis_1e18_per_ohm_m_s": {"best conducting": {"300 K": [0.022, 0.22, 2.2, 22], "600 K": [0.022, 0.22, 2.2, 22], "900 K": [0.021, 0.21, 2.1, 21]}, "second": {"300 K": [0.012, 0.12, 1.2, 14], "600 K": [0.013, 0.13, 1.3, 13], "900 K": [0.013, 0.13, 1.3, 11]}, "third": {"300 K": [0.0091, 0.091, 0.87, 5.1], "600 K": [0.0071, 0.071, 0.68, 4.5], "900 K": [0.0056, 0.056, 0.54, 4.0]}}, "fermi_level_above_the_conduction_band_bottom_eV": {"300 K": [-0.11, -0.05, 0.02, 0.16], "600 K": [-0.28, -0.16, -0.04, 0.15], "900 K": [-0.47, -0.29, -0.11, 0.13]}, "conductivity_mass_in_electron_masses": {"300 K": [1.9, 1.9, 1.9, 2.1], "600 K": [2.0, 2.0, 2.0, 2.2], "900 K": [2.1, 2.1, 2.2, 2.3]}, "seebeck_mass_in_electron_masses": {"300 K": [2.1, 2.1, 2.1, 2.1], "600 K": [2.1, 2.1, 2.1, 1.9], "900 K": [1.9, 1.9, 1.9, 1.7]}, "highest_power_factor_over_relaxation_time_1e10_W_per_m_K2_s": {"300 K": 6.8, "600 K": 16, "900 K": 23}, "doping_at_that_power_factor_per_cm3": {"300 K": 3e+20, "600 K": 5e+20, "900 K": 6e+20}, "seebeck_coefficient_at_that_power_factor_microvolt_per_K": {"300 K": -128, "600 K": -156, "900 K": -173}, "gap_of_these_bands_eV": 6.49}, "ground_state": {"method": "r²SCAN+rVV10", "program": "dft", "energy_above_hull_meV_per_atom": 40, "magnetic_order": "none"}, "notes_on_the_results": {"notes": ["The bands are r²SCAN's, corrected by a fit to HSE06's own levels at 40 k-points. Near the edges the fit misses a point that is left out of it by about 7 meV, on average.", "The bands have a gap of 6.49 eV, against a gap of 4.85 eV in r²SCAN with spin–orbit coupling.", "Within 0.3 eV of their bottom, the conduction bands have minima at the zone-boundary point k = (0.5, 0, 0) (one valley). Here k is in the reciprocal axes of the conventional cell. Valleys with a barrier of under 15 meV between them count as one.", "The remaining notes are on the crystal's structure and ground state.", "Its volume ends 6% smaller than in the measured structure from which it began. The calculation leaves out thermal and zero-point expansion."]}, "run_times": {"this_property": ["r²SCAN single point, 2 runs (34 atoms): 7 s (48 k-points) and 15 s (150 k-points) on 16 vCPUs (AMD EPYC).", "r²SCAN single point with band energies, 3 runs (34 atoms, 48 k-points): from 6 s (bands at 30 k-points) to 12 s (bands at 155 k-points) on 16 vCPUs (AMD EPYC), summing to 26 s.", "r²SCAN+SOC single point with band energies, 7 runs (34 atoms, 48 k-points): from 15 s (bands at 10 k-points) to 35 s (bands at 77 k-points) on 16 vCPUs (AMD EPYC), summing to 2.8 min.", "Gaussian-process model of a hybrid's correction to the bands, 3 runs: 1 s each on 4 vCPUs (Intel Xeon), summing to 3 s.", "HSE06+SOC single point with band energies, 2 runs (34 atoms, 18 k-points, light settings): 71 s (bands at 12 k-points) and 1.7 min (bands at 18 k-points) on 16 vCPUs (AMD EPYC).", "BoltzTraP2, band interpolation and Boltzmann transport (34 atoms, 8 bands, 233 irreducible k-points): 23 s on 4 vCPUs (Intel Xeon).", "BoltzTraP2, band interpolation and search for valleys (34 atoms, 8 bands, 233 irreducible k-points): 15 s on 4 vCPUs (Intel Xeon).", "Together these used 1.8 vCPU-hours."]}}